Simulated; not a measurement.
{"material": "amorphous Si₇₂Y₂₈ oxynitride with 67% N", "family": "silicate glasses and oxynitrides", "design": {"base": "Si", "second": "Y", "second_percent": 28, "third": null, "third_percent": 0, "fourth": null, "fourth_percent": 0, "nitrogen": 67}, "nominal_atomic_percent": {"N": 39.0, "O": 19.21, "Si": 30.08, "Y": 11.7}, "method": "One cell of this glass, which learned potentials quenched from the melt and DFT then relaxed. One cell's values scatter about the glass's. Springs kept the hot anions from pairing. So fast a quench leaves more disorder than a real glass has, and the composition may really crystallise or unmix. VASP then calculated the cells in r²SCAN+rVV10 at one k-point, without spin. A cell counts as relaxed if no force is over 0.15 eV/Å. A learned potential proposes how the ions follow a strain or a field, and directions in which it slides are pinned. That can leave one cell's modulus a fifth too high. The moduli are Voigt's averages, an upper bound. Neighbours are counted within 1.32 times the cation's usual distance to its three nearest anions, and their means are over the cations. The mean bond length averages each kind of bond's median. The formation energy is from the elements' crystals and molecules, whose runs had their own cutoff and k-meshes, with no correction. The electrons' responses are plain r²SCAN's. The spectrum is of independent electrons on a finer mesh, with the empty bands raised by HSE06's shift. Tauc's line is fitted where α is 30,000 to 200,000 per cm, and no gap is given where it ends well below the cells' lowest transitions. The index is at 633 nm, from ε∞ in a finite field, with that spectrum's dispersion.", "check_against_measurements": {"summary": "Against measurements on dense films and bulk glasses of oxides and oxynitrides, this method's mean error, and its root-mean-square error in a change, were: density 1% low and 5% (45 cases); Young's modulus 18% low and 21% (29 cases); index 1% high and 3% (34 cases); dielectric constant κ 3% low and 37% (76 cases); Tauc gap 13% low and 23% (31 cases, and 1 with no value). Over amorphous materials of all sorts, they were 1% high and 2% for 50 bond lengths, and 1% high and 13% for 53 coordination numbers. No formation energy or thermal conductivity was compared.", "properties": {"density": {"bar": "met", "least_change_taken_as_resolved": "12%"}, "Young's modulus": {"bar": "missed, with an error in a change of 21% (23% among films), against a bar of 11% and 64% for predicting no change", "least_change_taken_as_resolved": "26%"}, "refractive index": {"bar": "missed, with an error in a change of 4.1% among films, against a bar of 3.5% and 19% for predicting no change", "least_change_taken_as_resolved": "7%"}, "dielectric constant κ": {"bar": "missed, with an error in a change of 37% (45% among films), against a bar of 15% and 90% for predicting no change", "least_change_taken_as_resolved": "45%"}, "Tauc gap": {"bar": "missed, with an error in a change of 23%, against a bar of 9% and 39% for predicting no change", "least_change_taken_as_resolved": "26%"}, "mean bond length": {"bar": "missed, with an error in a change of 2.7% among films, against a bar of 2% and 22% for predicting no change", "least_change_taken_as_resolved": "4%"}, "mean coordination number": {"bar": "missed, with an error in a change of 13% (15% among films), against a bar of 10% and 69% for predicting no change", "least_change_taken_as_resolved": "17%"}}}, "atoms_in_the_cell": {"N": 40, "O": 20, "Si": 31, "Y": 12}, "density_g_per_cm3": 3.636, "youngs_modulus_gpa": 131.256, "mean_coordination": 4.605, "mean_bond_length_angstrom": 1.964, "formation_energy_ev_per_atom": -1.933, "static_dielectric_constant": 11.716, "refractive_index": 1.994, "tauc_gap_ev": 4.464, "bulk_modulus_gpa": 105.232, "shear_modulus_gpa": 50.791, "electronic_dielectric_constant": 3.853, "hse06_gap_between_levels_at_gamma_ev": 4.235, "failures": [], "structure_from_the_learned_potential": {"cubic_cell_side_angstrom": 10.889, "positions_angstrom": {"N": [[2.221, 6.73, 1.951], [10.274, 3.578, 10.411], [10.345, 5.671, 1.419], [5.874, 4.648, 3.597], [7.387, 1.253, 8.101], [3.397, 3.939, 2.341], [1.827, 5.1, 0.203], [3.686, 1.352, 1.159], [2.093, 9.878, 10.796], [3.472, 7.997, 7.112], [9.455, 8.599, 8.568], [7.242, 9.525, 6.851], [1.497, 9.725, 8.356], [8.342, 3.576, 6.943], [8.23, 1.683, 10.831], [9.012, 0.823, 6.156], [1.168, 2.614, 1.235], [0.055, 0.638, 10.274], [8.891, 5.426, 3.92], [5.876, 3.04, 1.287], [1.143, 8.813, 5.855], [4.658, 2.086, 3.824], [6.588, 4.896, 9.743], [1.868, 1.787, 3.51], [4.651, 5.778, 0.704], [5.558, 10.309, 3.86], [7.451, 9.899, 9.749], [0.355, 7.73, 10.635], [9.131, 5.936, 9.743], [10.175, 3.208, 3.365], [6.311, 9.734, 1.263], [9.725, 9.302, 4.472], [1.399, 9.169, 3.023], [9.07, 6.48, 6.439], [5.585, 1.107, 10.089], [7.409, 1.699, 3.023], [6.116, 6.501, 5.815], [8.334, 4.178, 1.441], [4.236, 3.416, 9.907], [7.102, 7.289, 8.283]], "O": [[0.253, 6.968, 4.359], [3.492, 2.835, 7.342], [0.405, 6.509, 8.232], [0.263, 4.998, 5.839], [3.309, 10.426, 5.968], [4.877, 8.656, 9.357], [4.413, 5.909, 8.722], [9.98, 2.123, 8.437], [5.695, 3.805, 6.016], [3.661, 5.182, 5.272], [3.904, 9.061, 2.144], [6.455, 1.126, 5.56], [10.378, 0.665, 2.435], [1.58, 3.313, 9.216], [6.056, 7.76, 3.202], [3.371, 7.792, 4.299], [8.913, 9.282, 1.236], [7.311, 7.398, 0.089], [2.766, 1.104, 9.193], [2.685, 7.392, 9.618]], "Si": [[7.159, 0.714, 9.755], [2.7, 8.072, 2.841], [4.827, 2.204, 0.209], [3.042, 2.692, 8.864], [2.655, 2.377, 2.025], [9.974, 5.981, 5.091], [6.013, 1.078, 3.947], [1.519, 0.127, 9.607], [0.353, 8.672, 4.321], [5.556, 9.161, 2.601], [0.902, 6.413, 0.845], [5.335, 5.146, 5.165], [9.397, 4.853, 0.212], [7.438, 6.333, 9.643], [1.062, 3.633, 10.774], [7.53, 2.561, 1.411], [9.651, 4.623, 2.653], [7.544, 9.069, 0.365], [7.421, 0.287, 6.597], [9.852, 1.902, 10.107], [0.302, 2.069, 2.703], [4.007, 7.511, 8.668], [3.14, 5.358, 1.33], [10.241, 7.268, 9.22], [4.914, 5.067, 10.08], [1.669, 8.59, 9.776], [7.479, 6.698, 6.719], [7.782, 8.895, 8.381], [5.018, 3.437, 2.764], [8.799, 2.021, 7.344], [2.398, 9.36, 6.856]], "Y": [[3.174, 3.044, 5.211], [8.567, 10.496, 3.14], [6.146, 3.278, 8.029], [2.004, 6.608, 5.914], [10.196, 4.632, 7.842], [4.413, 10.182, 10.821], [10.096, 9.691, 6.684], [0.15, 9.919, 1.1], [6.594, 6.005, 1.98], [5.176, 8.587, 5.59], [3.124, 10.808, 3.751], [8.016, 3.397, 4.704]]}}, "structure_relaxed_by_dft": {"cubic_cell_side_angstrom": 10.877, "positions_angstrom": {"N": [[2.219, 6.732, 1.943], [10.247, 3.576, 10.367], [10.323, 5.664, 1.414], [5.857, 4.655, 3.594], [7.396, 1.23, 8.093], [3.387, 3.931, 2.33], [1.813, 5.091, 0.209], [3.678, 1.348, 1.154], [2.096, 9.865, 10.796], [3.466, 7.997, 7.105], [9.459, 8.602, 8.555], [7.256, 9.509, 6.836], [1.499, 9.72, 8.351], [8.346, 3.577, 6.973], [8.223, 1.673, 10.822], [8.988, 0.853, 6.105], [1.151, 2.611, 1.219], [0.067, 0.636, 10.287], [8.866, 5.419, 3.918], [5.868, 3.041, 1.289], [1.142, 8.807, 5.848], [4.65, 2.089, 3.821], [6.59, 4.885, 9.748], [1.85, 1.782, 3.494], [4.645, 5.783, 0.708], [5.541, 10.293, 3.858], [7.439, 9.881, 9.743], [0.358, 7.72, 10.621], [9.131, 5.939, 9.722], [10.15, 3.2, 3.361], [6.31, 9.734, 1.267], [9.713, 9.284, 4.461], [1.403, 9.165, 3.031], [9.079, 6.482, 6.435], [5.58, 1.131, 10.057], [7.387, 1.692, 3.024], [6.117, 6.516, 5.801], [8.334, 4.154, 1.436], [4.218, 3.425, 9.904], [7.106, 7.28, 8.272]], "O": [[0.258, 6.949, 4.357], [3.508, 2.834, 7.334], [0.431, 6.512, 8.213], [0.265, 4.968, 5.834], [3.29, 10.437, 5.965], [4.874, 8.664, 9.344], [4.426, 5.908, 8.71], [9.992, 2.053, 8.419], [5.742, 3.821, 6.016], [3.662, 5.175, 5.294], [3.903, 9.051, 2.138], [6.422, 1.116, 5.564], [10.344, 0.665, 2.425], [1.565, 3.333, 9.171], [6.053, 7.742, 3.183], [3.374, 7.778, 4.296], [8.906, 9.264, 1.232], [7.308, 7.388, 0.095], [2.766, 1.116, 9.199], [2.694, 7.383, 9.61]], "Si": [[7.154, 0.707, 9.748], [2.697, 8.066, 2.842], [4.817, 2.211, 0.208], [3.034, 2.703, 8.856], [2.637, 2.375, 2.011], [9.962, 5.964, 5.084], [5.996, 1.076, 3.944], [1.524, 0.123, 9.606], [0.354, 8.653, 4.316], [5.548, 9.149, 2.595], [0.895, 6.409, 0.845], [5.337, 5.156, 5.165], [9.378, 4.848, 0.204], [7.436, 6.325, 9.628], [1.047, 3.632, 10.746], [7.517, 2.545, 1.417], [9.63, 4.616, 2.652], [7.533, 9.056, 0.366], [7.414, 0.286, 6.581], [9.843, 1.883, 10.094], [0.289, 2.068, 2.695], [4.01, 7.507, 8.656], [3.132, 5.353, 1.328], [10.242, 7.271, 9.201], [4.912, 5.073, 10.075], [1.674, 8.577, 9.778], [7.486, 6.709, 6.698], [7.784, 8.883, 8.375], [5.007, 3.439, 2.762], [8.799, 2.011, 7.337], [2.392, 9.358, 6.851]], "Y": [[3.144, 3.045, 5.206], [8.547, 10.474, 3.137], [6.119, 3.241, 8.029], [1.983, 6.588, 5.932], [10.209, 4.618, 7.856], [4.407, 10.182, 10.808], [10.085, 9.693, 6.663], [0.148, 9.901, 1.113], [6.61, 5.989, 1.976], [5.161, 8.585, 5.585], [3.116, 10.802, 3.746], [7.984, 3.381, 4.733]]}}, "run_times": ["melt and quench on the learned potential PET-MAD-S 1.6 (with VASP's single points, to correct its pressure), 6 runs (100 to 103 atoms): 7,039 to 7,428 s each on 4 vCPUs (AMD EPYC).", "r²SCAN+rVV10 relaxation in VASP, 6 runs (100 to 103 atoms): 203 to 508 s each on 16 vCPUs (AMD EPYC, Intel Xeon).", "r²SCAN response to a field in VASP, 4 runs (100 to 103 atoms): 694 to 985 s each on 16 vCPUs (Intel Xeon).", "r²SCAN+rVV10 force constants in VASP, 4 runs (100 to 103 atoms): 513 to 642 s each on 16 vCPUs (AMD EPYC, Intel Xeon).", "r²SCAN+rVV10 elastic constants in VASP, 6 runs (100 to 103 atoms): 591 to 2,945 s each on 16 vCPUs (AMD EPYC, Intel Xeon).", "HSE06 levels in VASP, 4 runs (100 to 103 atoms): 147 to 211 s each on 16 vCPUs (AMD EPYC).", "r²SCAN optical spectrum in VASP, 4 runs (100 to 103 atoms): 528 to 714 s each on 16 vCPUs (AMD EPYC, Intel Xeon)."]}